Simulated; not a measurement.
{"formula": "MgSe", "space_group": "P4_2/mnm", "property": "spin–orbit splittings at the band edges", "method": {"name": "r²SCAN with spin–orbit coupling", "program": "dft", "known_error": "In our tests on 11 semiconductors with no atom heavier than tellurium, r²SCAN's split-off energies were typically 5% under the measured ones (in Carrier and Wei, arXiv:cond-mat/0403409), while its gaps are usually too narrow, and its spin splittings have had only one test against measurement (Sakano et al., arXiv:1205.3005)."}, "notes": ["The bands, and so the gap, were made self-consistent with spin–orbit coupling, with no atom moved.", "The crystal has an inversion, which with time reversal keeps every level twofold, so no band's spins are split.", "The remaining notes are on the crystal's structure and ground state.", "The gap in r²SCAN+rVV10 is typically 20 to 30% too narrow, by our tests."], "values": {"r²SCAN_gap_without_the_coupling_eV": 3.32, "r²SCAN_gap_with_the_coupling_eV": 3.28, "valence_top_at": "Γ", "conduction_bottom_at": "Γ", "valence_spin_splitting_meV": 0, "valence_spin_splitting_coefficient_α_eV_Å": 0, "conduction_spin_splitting_meV": 0, "conduction_spin_splitting_coefficient_α_eV_Å": 0}, "measured": ["Measured on MgSe (zinc blende, F-43m): band gap 4.05 eV (300 K).", "Measured on MgSe (zincblende, F-43m): band gap 4.0 eV."], "structure": {"cell": {"a": 7.126, "c": 4.271}, "sites": [["Mg", "4f", 0.172, 0.172, 0], ["Se", "4g", 0.1904, 0.8096, 0]], "relaxed_in": "r²SCAN+rVV10", "starting_structure": "a calculated one from the Alexandria database"}, "ground_state": {"method": "r²SCAN+rVV10", "program": "dft", "energy_above_hull_meV_per_atom": 53, "magnetic_order": "none"}, "notes_on_the_results": {"notes": ["Without the coupling, neither edge is a threefold level that lies clear of the other bands, so no split-off energy is given.", "The remaining notes are on the crystal's structure and ground state.", "The crystal lies 53 meV per atom above another structure of this formula, a measured one (COD 9008673) in space group Fm-3m."]}, "run_times": {"this_property": ["r²SCAN single point, 2 runs (8 atoms): 9 s (48 k-points) and 11 s (180 k-points) on 4 vCPUs (AMD EPYC).", "r²SCAN single point with band energies, 2 runs (8 atoms, 48 k-points): 6 s (bands at 3 k-points) and 10 s (bands at 47 k-points) on 4 vCPUs (AMD EPYC).", "r²SCAN+SOC single point with band energies (8 atoms, 48 k-points, with a search for the band edges over many further k-points): 8 s on 16 vCPUs (AMD EPYC).", "Together these used 4.5 vCPU-minutes."]}}